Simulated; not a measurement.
{"formula": "SrSn4Te5", "space_group": "Immm", "property": "infrared spectrum", "method": {"name": "r²SCAN+rVV10, from the harmonic vibrations at Γ and the Born charges, with the response to a field in r²SCAN", "program": "dft", "known_error": "In our tests of r²SCAN on 200 measured infrared and Raman lines of 41 crystals, half of the frequencies were within 1.6% and nine in ten within 7%, soft ones worst, but no intensity was compared with a measurement."}, "notes": ["By symmetry, the optical modes are 4Ag + 4B2g + 4B3g, seen in Raman spectra alone; and 5B1u + 5B2u + 5B3u, seen in infrared spectra alone.", "Only a few kinds of bond are examined in naming a mode's motion, so it may also stretch others.", "The lines are at their harmonic, transverse frequencies, and a negative one is imaginary. Stability away from Γ wasn't calculated. Intensities are areas, averaged over directions and for a mole of the formula as it's written. A relative one has the largest as 100, and is null where symmetry forbids the line. Brackets give the direction of the field that is absorbed. Only the main shares of the kinetic energy are given.", "The remaining notes are on the crystal's structure and ground state.", "The ground state's two gaps alone don't show whether spin–orbit coupling has inverted the bands.", "Without spin–orbit coupling, a narrow gap in r²SCAN+rVV10 of a compound of Sb, Te, Hg or Tl can be too wide as well as too narrow.", "With spin–orbit coupling a gap in r²SCAN+rVV10 is usually too narrow, unless the bands are inverted, so it needn't be nearer the real one than the gap without."], "caution": "Some of these results are doubtful; see the notes after them.", "structure": {"cell": {"a": 4.526, "b": 6.401, "c": 22.737}, "sites": [["Sr", "2a", 0, 0, 0], ["Sn", "4i", 0, 0, 0.2024], ["Sn", "4i", 0, 0, 0.3989], ["Te", "2d", 0.5, 0, 0.5], ["Te", "4j", 0.5, 0, 0.1054], ["Te", "4j", 0.5, 0, 0.3013]], "relaxed_in": "r²SCAN+rVV10", "starting_structure": "a calculated one from the Alexandria database"}, "values": {"infrared_active_lines": 15, "strongest_line_cm-1": null, "as_calculated_for_the_unstable_structure": {"strongest_line_cm-1": null, "its_intensity_km_per_mol": null, "total_intensity_km_per_mol": 8043, "highest_polar_longitudinal_frequency_cm-1": 169, "lines": [{"frequency_cm-1": -32, "symmetry": "B2u (∥ b)", "relative_intensity": 100, "raman_active": false, "kinetic_energy": "Sn 54%, Te 46%"}, {"frequency_cm-1": -9, "symmetry": "B3u (∥ a)", "relative_intensity": 85, "raman_active": false, "kinetic_energy": "Sn 61%, Te 36%"}, {"frequency_cm-1": 33, "symmetry": "B3g", "relative_intensity": null, "raman_active": true, "kinetic_energy": "Te 82%, Sn 18%"}, {"frequency_cm-1": 34, "symmetry": "B2u (∥ b)", "relative_intensity": 2, "raman_active": false, "kinetic_energy": "Sn 69%, Te 20%"}, {"frequency_cm-1": 35, "symmetry": "B3g", "relative_intensity": null, "raman_active": true, "kinetic_energy": "Sn 82%, Te 18%"}, {"frequency_cm-1": 42, "symmetry": "B3g", "relative_intensity": null, "raman_active": true, "kinetic_energy": "Sn 99%"}, {"frequency_cm-1": 45, "symmetry": "B2g", "relative_intensity": null, "raman_active": true, "kinetic_energy": "Sn 94%"}, {"frequency_cm-1": 50, "symmetry": "B1u (∥ c)", "relative_intensity": 66, "raman_active": false, "kinetic_energy": "Te 53%, Sn 46%"}, {"frequency_cm-1": 50, "symmetry": "B2u (∥ b)", "relative_intensity": 2, "raman_active": false, "kinetic_energy": "Te 42%, Sn 34%, Sr 23%"}, {"frequency_cm-1": 51, "symmetry": "B3u (∥ a)", "relative_intensity": 3, "raman_active": false, "kinetic_energy": "Sn 52%, Te 41%"}, {"frequency_cm-1": 59, "symmetry": "B2g", "relative_intensity": null, "raman_active": true, "kinetic_energy": "Sn 90%"}, {"frequency_cm-1": 61, "symmetry": "B2u (∥ b)", "relative_intensity": 2, "raman_active": false, "kinetic_energy": "Te 96%"}, {"frequency_cm-1": 61, "symmetry": "B1u (∥ c)", "relative_intensity": 1, "raman_active": false, "kinetic_energy": "Te 48%, Sn 38%"}, {"frequency_cm-1": 64, "symmetry": "B3g", "relative_intensity": null, "raman_active": true, "kinetic_energy": "Te 98%"}, {"frequency_cm-1": 64, "symmetry": "B3u (∥ a)", "relative_intensity": 0, "raman_active": false, "kinetic_energy": "Sn 43%, Te 36%, Sr 21%"}, {"frequency_cm-1": 66, "symmetry": "Ag", "relative_intensity": null, "raman_active": true, "kinetic_energy": "Sn 63%, Te 37%"}, {"frequency_cm-1": 83, "symmetry": "B2g", "relative_intensity": null, "raman_active": true, "kinetic_energy": "Te 93%"}, {"frequency_cm-1": 86, "symmetry": "Ag", "relative_intensity": null, "raman_active": true, "kinetic_energy": "Te 51%, Sn 49%"}, {"frequency_cm-1": 93, "symmetry": "B3u (∥ a)", "relative_intensity": 4, "raman_active": false, "kinetic_energy": "Te 91%"}, {"frequency_cm-1": 93, "symmetry": "B1u (∥ c)", "relative_intensity": 0, "raman_active": false, "kinetic_energy": "Te 75%"}, {"frequency_cm-1": 98, "symmetry": "B2g", "relative_intensity": null, "raman_active": true, "kinetic_energy": "Te 90%"}, {"frequency_cm-1": 101, "symmetry": "Ag", "relative_intensity": null, "raman_active": true, "kinetic_energy": "Te 63%, Sn 37%"}, {"frequency_cm-1": 117, "symmetry": "B1u (∥ c)", "relative_intensity": 5, "raman_active": false, "kinetic_energy": "Sn 52%, Te 44%"}, {"frequency_cm-1": 120, "symmetry": "B3u (∥ a)", "relative_intensity": 5, "raman_active": false, "kinetic_energy": "Sr 57%, Te 43%", "motion": "stretches Sr–Te"}, {"frequency_cm-1": 129, "symmetry": "Ag", "relative_intensity": null, "raman_active": true, "kinetic_energy": "Sn 51%, Te 49%"}, {"frequency_cm-1": 134, "symmetry": "B1u (∥ c)", "relative_intensity": 2, "raman_active": false, "kinetic_energy": "Sr 63%, Te 27%", "motion": "stretches Sr–Te"}, {"frequency_cm-1": 167, "symmetry": "B2u (∥ b)", "relative_intensity": 2, "raman_active": false, "kinetic_energy": "Sr 57%, Te 42%", "motion": "stretches Sr–Te"}]}}, "ground_state": {"method": "r²SCAN+rVV10", "program": "dft", "energy_above_hull_meV_per_atom": 28, "magnetic_order": "none"}, "notes_on_the_results": {"notes": ["The mode at 32i cm⁻¹ would give the strongest line if its frequency were real. The second strongest line, at 9i cm⁻¹, is 85% as strong as the strongest, so a small error could make them change places. No line or strength counts as a value, since the structure is unstable.", "The Born charges, as means over directions and each element's atoms, are 2.26 for Sr, 6.37 for Sn and −5.55 for Te. A line's dipole needn't follow from the mean Born charges, since their principal values run from 1.38 to 3.54 for Sr, from 4.54 to 7.06 for Sn and from −6.91 to −1.80 for Te.", "An imaginary frequency means that in r²SCAN+rVV10 the crystal would distort along that vibration. Moving the atoms along the vibration at 32i cm⁻¹ would lower the space group to Imm2.", "Spin–orbit coupling may invert the bands, and these values, which leave it out, could then be far off."]}, "run_times": {"this_property": ["r²SCAN+rVV10 finite-difference Γ-point phonons with their ground state, 2 runs (10 atoms): 81 s (120 k-points) and 3.5 min (480 k-points) on 16 vCPUs (AMD EPYC).", "r²SCAN DFPT permittivity and Born charges with their ground state (10 atoms, 120 k-points, 540-point k-mesh for the density and further k-points of its own for the field's response): 3.3 min on 16 vCPUs (AMD EPYC).", "Together these used 2.2 vCPU-hours."]}}